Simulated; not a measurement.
{"formula": "Ba2In2O5", "space_group": "Ima2", "property": "point defect", "of": {"defect": "Mg on In's site", "site": ["In", "4b", 0.25, 0.5633, 0.0263]}, "method": {"name": "r²SCAN supercell at one k-point, searched from several starting structures in PBEsol, relaxed in VASP, given its energies by single points in our DFT code, corrected for its size, and set against HSE06's band edges", "program": "VASP 6.6.1 for the supercells' structures, with our DFT code for their energies, our DFT code for the band edges and the permittivity, and pydefect 0.10.1 for the correction", "known_error": "Twenty-four acceptors' levels were 0.26 eV from measured ones on average, and mostly too deep, and localised holes were up to 0.8 eV too deep; formation energies were 0.5 eV off for Schottky and Frenkel pairs, nearly all in halides, and a like calculation of neutral oxygen vacancies was 0.8 eV off. All those tests but the oxygen vacancies' had VASP's energies for the supercells, and not our DFT code's. The cells weren't relaxed again in our DFT code, which would usually change the energies only slightly. A capture's relaxation and emission peak are more sensitive to that."}, "notes": ["Charges from +1 to −1 were calculated, in a supercell of 90 atoms whose images lie 12.6 Å apart. There, at one mean-value k-point, away from Γ, VASP relaxed nine defect structures with PBEsol, and then, with r²SCAN, the best at each charge that the defect held. A relaxation stops, often at its first step in the second functional, once it is predicted to gain under 4 meV more in the first or 8 meV in the second, and that gain is counted. One that runs out of steps may have up to 50 meV left. The size correction (after Kumagai and Oba) uses a static permittivity of 13.0 to 16.7 by axis. Of two sites it is on the one that is lowest at a charge of −1, by 0.25 eV in PBEsol. Its other charges were started only there, and on another site its levels may differ.", "Only the nearest neighbours are listed, so longer bonds may be left out.", "The remaining notes are on the crystal's structure and ground state.", "The gap of an oxide of Zn, Cd, In or tetravalent Sn in r²SCAN is often half the real one."], "caution": "Some of these results are doubtful; see the notes after them.", "values": {"host_band_gap_eV": 2.19, "stable_charges": null, "transition_levels": [{"charges": "0/-1", "above_valence_band_eV": null, "below_conduction_band_eV": null}], "formation_energy_with_fermi_level_at_valence_band_top_eV": {"+1": null, "0": 1.14, "-1": 1.73}, "formation_energy_with_fermi_level_in_mid_gap_eV": 0.63, "growth_for_these_energies": {"favours_the_defect": "most", "chemical_potentials_from_elements_at_0_K_eV": {"Mg": -4.85, "In": -3.11}, "in_equilibrium_with": ["O₂ gas at 1000 K and 1 bar", "solid Ba₃In₂O₆ from the Materials Project", "solid MgO from the Materials Project"]}, "unpaired_electrons": {"0": 1, "-1": 0}, "capture_of_a_carrier": {"charge_before": 0, "captures": "electron", "zero_phonon_line_eV": 1.6, "relaxation_energy_eV": 0.93, "mean_phonon_energy_meV": 41, "huang_rhys_factor": 22.5, "classical_barrier_to_nonradiative_capture_eV": 0.12, "emission_peak_if_radiative_eV": 0.67, "emission_width_at_300_K_eV": 0.57}}, "structure": {"cell": {"a": 16.709, "b": 6.135, "c": 5.983}, "sites": [["Ba", "8c", 0.1089, 0.0153, 0], ["In", "4a", 0, 0, 0.4952], ["In", "4b", 0.25, 0.5633, 0.0263], ["O", "4b", 0.25, 0.6332, 0.3687], ["O", "8c", 0.0081, 0.7459, 0.2488], ["O", "8c", 0.1371, 0.0537, 0.4742]], "relaxed_in": "r²SCAN", "starting_structure": "a calculated one from the Materials Project"}, "ground_state": {"method": "r²SCAN", "program": "our DFT code", "energy_above_hull_meV_per_atom": 1, "magnetic_order": "none"}, "notes_on_the_results": {"notes": ["Aligned by the mean electrostatic potential, HSE06's valence-band top lies 0.57 eV below r²SCAN's, and its conduction-band bottom 0.23 eV above r²SCAN's, whose gap is 1.38 eV with the supercell's settings. Unless it is said below, a deep level stays put while those edges move, so its depth changes by that edge's shift.", "The formation energies and levels are from single points in our DFT code with r²SCAN, at the same k-point, on the structures that VASP relaxed: the perfect cell's and the defect's at charges of +1 and −1, and also as the trapped hole distorts it. The elements' energies are our DFT code's too, as the chemical potentials are. The structures, the spins, the orbitals that decide which states count and the relaxation that follows a capture are VASP's. So are r²SCAN's own gap and band edges above. Any other structure's energy is VASP's, plus the two codes' difference at the nearest of those charges.", "At the level (0/−1) the hole is localised on a single O (one with 4 Ba, 1 In and 1 Mg neighbours). Its energy is taken from the orbital that it empties, in the distorted cell with that orbital filled, since r²SCAN would spread it out, and moves with the valence-band top from r²SCAN to HSE06. It isn't known whether the defect can turn positive, since no starting structure put a second hole into the first one's distortion.", "At a charge of −1, it has 4 O at 1.99 Å, where In had 4 O at 2.04 to 2.09 Å. At a charge of 0 the defect has the localised hole. 80% of its orbital is on one O, with 7% on another O nearby. The first O's bond to Mg, of 2.00 Å, lengthens by 0.05 Å, its bond to In, of 2.25 Å, lengthens by 0.26 Å, and its 4 bonds to Ba, of 2.71 to 3.39 Å, lengthen by between 0.04 and 0.13 Å.", "At a charge of +1 it or the atoms near it can rearrange, but the best such structure that was found didn't come out stable: it has 4 O at 1.85 to 2.01 Å, where In had 4 O at 2.04 to 2.09 Å, and lies 0.5 Å off the site, and one O atom has moved 1.4 Å off its site.", "These energies put the crystal 1 meV per atom above its competing phases of other formulas, which is within the functional's error, so it is taken as level with them, which narrows the chemical potentials' range or fixes them.", "At a charge of 0 the defect can capture an electron from the conduction-band bottom, which frees 1.60 eV. The atoms then move, by 3.2 amu^½ Å in mass-weighted distance, and give 0.93 eV to phonons, so the emission peaks at 0.67 eV. Of that relaxation, 0.30 eV is the correction for the cell's size, mostly for the ions' polarisation beyond it. The motion and its forces are only those within the cell. By the forces that set off that motion, the phonons' mean energy is 41 meV, and so the Huang–Rhys factor is 23. That makes the band 0.46 eV wide at half its height in the cold, and 0.57 eV at 300 K. The two states' parabolas cross 0.12 eV up, which is the classical barrier to capture without light. Any error in HSE06's gap passes into these energies. Stiff modes rule the phonons' mean energy, so the Huang–Rhys factor is a lower bound. In our tests in GaN, this method's emission peaks were 0.15 to 0.9 eV too low.", "O₂ is taken as no richer than at 1000 K and 1 bar, and all else is at 0 K. With the Fermi level less than 0.46 eV below the conduction-band bottom its energy is below zero, so it would form until it had pushed the Fermi level back.", "With two or more holes, this defect may have a lower structure than the search found, since two O atoms can then bond, and not every pair was tried. So the values that this is likeliest to change aren't given, and the others are for the structures that were found.", "The remaining notes are on the crystal's structure and ground state.", "Learned potentials relaxed some other structures of this formula and put them higher, and DFT didn't calculate them, so one may still be lower."]}, "run_times": {"this_property": ["Our DFT code, r²SCAN single point, 5 runs: from 19 s (18 atoms, 32 k-points) to 52 s (90 atoms, 1 k-point, charged cell) on 4 vCPUs (Intel Xeon), summing to 3.3 min.", "Our DFT code, HSE06 single point (18 atoms, 64 k-points): 1.8 min on 16 vCPUs (AMD EPYC).", "Our DFT code, r²SCAN single point with band energies, 2 runs (18 atoms, 64 k-points): 16 s (bands at 15 k-points) and 21 s (bands at 4 k-points) on 4 vCPUs.", "Our DFT code, r²SCAN DFPT Γ-point phonons, permittivity and Born charges with their ground state (18 atoms, 72 k-points, further k-points of its own for the field's response): 2.1 min on 16 vCPUs (Intel Xeon).", "pydefect, finite-size charge corrections, 14 runs: 2 to 4 s each on 4 vCPUs (AMD EPYC), summing to 36 s.", "Its runs, timed or not, include those on the perfect crystal, and any on an element, but not those behind its hull of competing phases."]}}